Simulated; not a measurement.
{"formula": "La3Sc2S7", "space_group": "C2/m", "property": "relaxed structure and formation energy", "method": {"name": "r²SCAN", "program": "dft", "known_error": "On compounds other than oxides and halides in our tests, it missed measured formation enthalpies by 0.06 eV per atom and volumes by 1.6% on average. Its competing phases and elements may have used any of our builds. Put on one zero, their energies agreed within 0.13 meV per atom in nine of ten, but about one magnetic run in fifty ended in another state."}, "notes": ["A learned potential took the relaxation's first steps, and DFT finished it. No distortion of lower symmetry was looked for, except any that an order of spins or orbitals brings, so the crystal may be unstable against one.", "The hull is built from a list of measured and predicted phases of these elements, in the same method. Most of those were relaxed by a learned potential and then loosely by DFT, which in a few left the potential's cell as it was.", "In our tests the cohesive energies of 22 transition metals missed by 0.4 eV per atom on average, and a compound carries its elements' errors in proportion.", "The states at the Fermi level are averaged over about 0.1 eV.", "A label such as La1 counts that element's sites, in the structure's order.", "The formation energy is relative to double hcp La, hcp Sc (ferromagnetic in r²SCAN, unlike the real metal; the moments lower that metal by about 40 meV per Sc atom) and orthorhombic S₈."], "values": {"formation_energy_eV_per_atom": -2.368, "energy_above_hull_meV_per_atom": 39, "cohesive_energy_eV_per_atom": 5.75, "band_gap_eV": 0.0, "states_at_fermi_level_per_eV_per_atom": 0.14, "unenhanced_sommerfeld_coefficient_mJ_per_K2_per_mol_of_atoms": 0.32, "density_g_per_cm3": 4.31, "volume_Å3_per_atom": 23.49, "magnetic_order": "none", "dimensions_of_bonding": 3, "is_polar": false, "nearest_neighbours_Å": {"Sc–S": 2.51, "La–S": 2.83}, "neighbours": {"La1": "6 S (4 at 2.83 and 2 at 2.84 Å) [LaS₆ octahedron]", "La2": "8 S (6 at 2.86 to 3.02 and 2 at 3.39 to 3.53 Å)", "Sc": "6 S at 2.51 to 2.70 Å [ScS₆ octahedron, angles 84 to 95°]", "S1": "4 Sc at 2.66 Å and 2 La at 3.53 Å", "S2": "1 Sc at 2.51 Å and 3 La (1 at 2.84 and 2 at 2.86 Å)", "S3": "3 Sc (1 at 2.58 and 2 at 2.70 Å) and 2 La at 3.02 Å", "S4": "5 La (2 at 2.83, 2 at 2.93 and 1 at 3.39 Å)"}, "shortest_distances_of_other_pairs_Å": {"Sc–Sc": 3.61, "La–La": 3.92}, "lowest_mixture_of_other_formulas": [{"formula": "La2S3", "space_group": "Pnma", "share_of_atoms": 0.556, "formation_energy_eV_per_atom": -2.517, "structure_is_from": "the Materials Project"}, {"formula": "Sc5S6", "space_group": "C2/m", "share_of_atoms": 0.306, "formation_energy_eV_per_atom": -2.213, "structure_is_from": "Alexandria"}, {"formula": "LaScS3", "space_group": "Pnma", "share_of_atoms": 0.139, "formation_energy_eV_per_atom": -2.393, "structure_is_from": "the Materials Project"}], "energy_above_that_mixture_meV_per_atom": 39}, "structure": {"cell": {"a": 12.68, "b": 3.917, "c": 11.83, "beta": 106.41}, "sites": [["La", "2a", 0, 0, 0], ["La", "4i", 0.3088, 0, 0.2177], ["Sc", "4i", 0.112, 0, 0.4338], ["S", "2d", 0, 0.5, 0.5], ["S", "4i", 0.0231, 0, 0.768], ["S", "4i", 0.2686, 0, 0.6283], ["S", "4i", 0.332, 0, 0.9389]], "relaxed_in": "r²SCAN", "before_relaxation": {"source": "a guess, made by putting other elements into another crystal's structure, and relaxing or resizing it with learned potentials", "space_group": "C2/m", "cell": {"a": 12.738, "b": 3.934, "c": 11.82, "beta": 106.41}, "sites": [["La", "2a", 0, 0, 0], ["La", "4i", 0.3102, 0, 0.2164], ["Sc", "4i", 0.1144, 0, 0.4331], ["S", "2d", 0, 0.5, 0.5], ["S", "4i", 0.0231, 0, 0.768], ["S", "4i", 0.2684, 0, 0.6286], ["S", "4i", 0.3329, 0, 0.9436]]}}, "notes_on_the_results": {"notes": ["Through its 6 S, La1 shares edges with 8 La, and corners with 4 La (La–S–La 155°) and 2 Sc. Through its 8 S, La2 shares faces with 2 La, edges with 5 La and 5 Sc, and corners with 3 La and 2 Sc. Through its 6 S, Sc shares edges with 5 La and 5 Sc, and corners with 3 La and 2 Sc (Sc–S–Sc 180°).", "Another structure of this formula, one built by analogy with a form of Ho₃Sc₂S₇, in space group Cm, lies 22 meV per atom below the crystal. That structure has a formation energy of −2.389 eV per atom and 23.4 Å³ per atom, and is listed with 12 atoms in its primitive cell. On its own mesh of k-points, that structure's gap is zero in r²SCAN.", "The relaxed crystal is itself among the listed phases, one built by analogy with a form of Gd₃Sc₂S₇.", "No lower state came from starting with parallel spins."]}, "run_times": {"relaxation_and_ground_state": ["The learned potential PET-MAD, first guess at the structure, which DFT may not use (12 atoms): 12 s on 4 vCPUs (AMD EPYC).", "r²SCAN single point, 2 runs (12 atoms): 11 s (36 k-points, spin-polarised) and 13 s (120 k-points, light settings) on 4 vCPUs.", "r²SCAN single point, 3 runs (12 atoms): from 8 s (120 k-points, spin-polarised, light settings) to 12 s (400 k-points) on 16 vCPUs, summing to 29 s.", "r²SCAN relaxation (12 atoms, 150 k-points, 5 steps): 19 s on 16 vCPUs (Intel Xeon).", "r²SCAN single point with band energies (12 atoms, 160 k-points, bands at 236 k-points): 18 s on 16 vCPUs (AMD EPYC).", "Together these used 20 vCPU-minutes."]}}